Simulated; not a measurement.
{"formula": "C8H5FO4", "space_group": "P2_1/m", "property": "orbital make-up of the electronic states", "method": {"name": "r²SCAN+rVV10, with Löwdin's projections of the states", "program": "our DFT code", "known_error": "In our tests on 61 crystals, our DFT code and VASP agreed within 0.05 eV on a centre and 1 point on a share nine times in ten, but another choice of orbitals often changes a share by 10 to 60% of itself, and typically moves a centre by 0.1 eV, or by 0.3 for an early metal's d and 0.7 for a metal's p."}, "notes": ["Our DFT code projects the states on free atoms' orbitals, made orthogonal by Löwdin's method, and our own script averages over energy, so counts and shares are approximate.", "A shell's centre is the mean energy of the middle 80% of its filled states, over all its element's atoms, and its marks are the means around their 10% and 90% points. Its count includes its share of the bonds, so a formally empty shell has one too.", "Energies are from the valence-band top, and states are counted down to −12 eV. A shell may have gaps between its marks, so its centre is a mean and needn't be a level. Weight in a distant band can pull a mark far out, and the centre too.", "The shares of the highest filled and the lowest empty state are means over any states that are degenerate with them. Those within 0.3 eV can differ, since a flatter band nearby can outweigh that state.", "The rest of the states lies in shells that aren't named, such as most elements' outer s, or in no orbital, as between the atoms.", "The remaining notes are on the crystal's structure and ground state.", "In a crystal of molecules, the gap in r²SCAN+rVV10 was typically 35 to 45% narrower than by G₀W₀ in our tests."], "caution": "Some of these results are doubtful; see the notes after them.", "values": {"filled_shells": {"C 2p": {"electrons_per_atom": 2.5, "centre_eV": -4.9, "lower_mark_eV": -9.7, "upper_mark_eV": -0.7}, "H 1s": {"electrons_per_atom": 0.6, "centre_eV": -6.3, "lower_mark_eV": -10.7, "upper_mark_eV": -3.1}, "O 2p": {"electrons_per_atom": 4.7, "centre_eV": -3.83, "lower_mark_eV": -8.5, "upper_mark_eV": -1.0}, "F 2p": {"electrons_per_atom": 5.3, "centre_eV": -5.23, "lower_mark_eV": -8.8, "upper_mark_eV": -2.5}}, "shares_within_0.3_eV_of_the_valence_band_top_percent": {"C 2p": 81, "F 2p": 12, "O 2p": 5, "the rest": 1}, "shares_within_0.3_eV_of_the_conduction_band_bottom_percent": {"C 2p": 79, "O 2p": 17, "the rest": 4}, "shares_of_the_highest_filled_state_percent": {"C 2p": 79, "F 2p": 16, "O 2p": 4, "the rest": 1}, "shares_of_the_lowest_empty_state_percent": {"C 2p": 80, "O 2p": 17, "the rest": 3}}, "structure": {"cell": {"a": 3.581, "b": 16.053, "c": 6.178, "beta": 93.38}, "sites": [["C", "2e", 0.0542, 0.25, 0.0582], ["C", "2e", 0.3472, 0.25, 0.657], ["C", "4f", 0.1253, 0.1742, 0.9624], ["C", "4f", 0.2729, 0.175, 0.7581], ["C", "4f", 0.3609, 0.0971, 0.644], ["H", "2e", 0.4663, 0.25, 0.5008], ["H", "4f", 0.0674, 0.1165, 0.0449], ["H", "4f", 0.358, 0.5212, 0.6564], ["O", "4f", 0.2709, 0.0283, 0.7427], ["O", "4f", 0.4887, 0.5988, 0.5305], ["F", "2e", 0.9049, 0.25, 0.2521]], "relaxed_in": "r²SCAN+rVV10", "starting_structure": "a measured one from the Crystallography Open Database"}, "ground_state": {"method": "r²SCAN+rVV10", "program": "our DFT code", "energy_above_hull_meV_per_atom": 186, "magnetic_order": "none"}, "notes_on_the_results": {"notes": ["What a shell has below the lowest energy that is counted, as in the 2s bands of N, O and F, is left out, so its count can be short. That limit may run through a band here, so the marks and centres of H 1s may depend on it.", "The remaining notes are on the crystal's structure and ground state.", "Its volume ends 8% smaller than in the measured structure from which it began. The calculation leaves out thermal and zero-point expansion."]}, "run_times": {"this_property": ["Our DFT code, r²SCAN+rVV10 single point with density of states (36 atoms, 84 k-points, 576-point k-mesh for the density of states): 49 s on 16 vCPUs (AMD EPYC)."]}}